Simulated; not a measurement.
{"formula": "HoIrGe", "space_group": "Pnma", "property": "optical response and colour of a metal", "method": {"name": "r²SCAN", "program": "our DFT code", "known_error": "In our tests on 21 metals, its reflectance near 633 nm missed the measured one by 4 percentage points in the median, but by 19 to 28 in copper, TiN and AuAl₂, and in an earlier test by 38 in VN."}, "notes": ["The spectrum is that of independent particles, without local fields or spin–orbit coupling. The free electrons' damping isn't calculated, but taken as 0.1 eV. The transitions between bands are smeared by 0.1 eV, and their lifetimes, which would smooth peaks and dips, are left out.", "A reflectance is a flat surface's at normal incidence, and the colour is that of its mirror reflection in daylight. They and ε are means over polarisations. The film is free-standing and has that mean ε, and the sunlight is AM1.5G. The sphere is far smaller than the wavelength, and a value for a range is a mean over photon energy.", "The 4f electrons of Ho are held in the core, so every transition from or to them is missing.", "The lowest plasmon is taken as the first energy at which ε₁ rises through zero with an ε₂ under 2, or under 5 if that zero is sharp. The strongest peak of energy loss can lie far higher. Over 8 eV ε₁ often grazes zero, so the plasmon can be many eV wide, and another zero could have counted. Its energy hasn't been tested against measurement.", "The remaining notes are on the crystal's structure and ground state.", "Ho is calculated as trivalent, with its 4f electrons held in the core, so their moment and levels are left out. Its PAW file is pslibrary's, regenerated with an added f projector that was set by agreement with VASP.", "The ground state's values with spin–orbit coupling are our DFT code's without it, plus the changes that VASP finds in r²SCAN, since our DFT code can't add it with our PAW files that hold 4f electrons in the core."], "structure": {"cell": {"a": 6.823, "b": 4.273, "c": 7.558}, "sites": [["Ho", "4c", 0.0048, 0.25, 0.1922], ["Ir", "4c", 0.1601, 0.25, 0.5647], ["Ge", "4c", 0.2918, 0.25, 0.8892]], "relaxed_in": "r²SCAN", "starting_structure": "a calculated one from the Materials Project"}, "values": {"unscreened_plasma_energy_of_free_electrons_eV": 2.71, "least_unscreened_plasma_energy_over_polarisations_eV": 2.22, "polarisation_of_plasmon_and_onset": "along b", "lowest_plasmon_eV": 17.65, "interband_onset_eV": null, "reflectance_percent": {"450 nm": 41, "550 nm": 42, "633 nm": 42, "650 nm": 43}, "permittivity_at_633_nm": {"ε1": 6.2, "ε2": 13}, "interband_ε2": {"0.5 eV": 27, "0.75 eV": 22, "1 eV": 23, "1.25 eV": 22, "1.5 eV": 20, "2 eV": 13, "3 eV": 14, "5 eV": 9.6}, "colour_CIELAB": {"L*": 71, "a*": -2, "b*": 1, "C*": 2}, "sunlight_absorbed_by_an_opaque_piece_percent": 53, "daylight_through_a_10_nm_film_percent": 31, "width_of_hyperbolic_range_eV": 0.0, "absorption_of_a_small_sphere_in_water_um2_per_um3": {"400 to 700 nm": 12, "700 to 1350 nm": 5.4}, "mean_interband_ε2_from_800_to_2500_nm": 23}, "ground_state": {"method": "r²SCAN", "program": "our DFT code", "energy_above_hull_meV_per_atom": 0, "magnetic_order_without_4f_moments": "none"}, "notes_on_the_results": {"notes": ["The free electrons' plasma energy is 2.71 eV (2.2 along a, 3.0 along b and 2.9 along c). The plasmon is given for light polarised along b, where the crystal conducts best. That polarisation's ε₁ first rises through zero at 0.54 eV, but with an ε₂ of 26 that is too damped to count as a plasmon. The lowest zero that is sharp, or has little loss, is the plasmon at 17.65 eV.", "Up to 8 eV, the mean ε₂ of the transitions between bands has a local peak of 28 at 0.5 eV. For light polarised along b, the ε₂ of the transitions between bands is already over 1 at 0.3 eV, the lowest energy that is looked at, so no onset is given. A clear window, in which it stays under 1 just above the plasmon, is looked for only where the plasmon lies under 5 eV.", "At 633 nm, depending on the polarisation, it reflects 43% along a, 42% along b and 39% along c, a contrast of 4 points.", "The absorption of a small sphere of it in water has no strong, clear peak between 0.5 and 5 eV, but rises to 45 μm² per μm³ by 5 eV. The sphere's plasmon needs ε₁ near −3.5 and a small ε₂.", "From 6.53 eV to 6.81 eV, ε₁ is negative for one polarisation and positive for another, and that is the widest of several such stretches. But to count as hyperbolic it has to be larger in size than ε₂ in both, and no such range is 0.05 eV wide. Within that stretch it comes nearest at 6.76 eV, where ε is 0.38 + 8.0i along a, −0.07 + 8.5i along b and 0.92 + 7.4i along c."]}, "run_times": {"this_property": ["Our DFT code, r²SCAN single point with independent-particle optics (12 atoms, 280 k-points, 105 empty bands): 60 min on 4 vCPUs (AMD EPYC)."]}}